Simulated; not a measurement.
{"formula": "KMg4Bi3", "space_group": "P4/mmm", "property": "refractive index and optical absorption", "method": {"name": "r²SCAN with spin–orbit coupling, by independent particles, with the shift that would give HSE06's gap without the coupling, and without excitons, local fields or phonons", "program": "dft", "known_error": "In our tests it missed 15 measured gaps of compounds of Tl, Pb or Bi by 0.4 eV on average, mostly too low, and eight refractive indices were 4% too high."}, "notes": ["Each transition is smeared by 0.1 eV, which limits how well an onset is placed.", "The remaining notes are on the crystal's structure and ground state.", "The ground state's two gaps alone don't show whether spin–orbit coupling has inverted the bands.", "Without spin–orbit coupling, the gap in r²SCAN+rVV10 of a compound of Pb, Bi or Po can be far wider than the real one, as it is in PbTe and Bi₂Te₃.", "With spin–orbit coupling a gap in r²SCAN+rVV10 is usually too narrow, unless the bands are inverted, so it needn't be nearer the real one than the gap without."], "caution": "Some of these results are doubtful; see the notes after them.", "structure": {"cell": {"a": 4.75, "c": 11.156}, "sites": [["K", "1a", 0, 0, 0], ["Mg", "4i", 0, 0.5, 0.3318], ["Bi", "1b", 0, 0, 0.5], ["Bi", "2h", 0.5, 0.5, 0.1837]], "relaxed_in": "r²SCAN+rVV10", "starting_structure": "a calculated one from the Open Quantum Materials Database"}, "values": {"refractive_index_at_long_wavelengths": 3.42, "electronic_permittivity": 11.7, "refractive_index_at_589_nm": 3.96, "refractive_index_at_589_nm_by_polarisation": {"across c": 3.93, "along c": 4.02}, "birefringence_at_long_wavelengths": 0.132, "birefringence_at_589_nm": 0.093, "abbe_number": null, "onset_of_direct_absorption_at_1_per_μm_eV": 0.74, "onset_above_band_gap_eV": 0.37, "onset_of_direct_absorption_at_10_per_μm_eV": 1.72, "direct_absorption_at_589_nm_per_μm": 18, "efficiency_of_an_ideal_solar_cell_0.5_μm_thick_by_direct_absorption_percent": 6.9}, "ground_state": {"method": "r²SCAN+rVV10", "program": "dft", "energy_above_hull_meV_per_atom": 0, "magnetic_order": "none"}, "notes_on_the_results": {"notes": ["No transition is moved, since without the coupling the least direct gap is already 0.93 eV, as in HSE06. The coupling narrows r²SCAN's least direct gap by 0.44 eV, to 0.49 eV. It narrows r²SCAN's band gap by 0.44 eV, and the same change turns the 0.81 eV in HSE06 into 0.37 eV.", "The polarisations' onsets lie close together: their spread, from where one reaches 1 per μm to where all do, is 0.03 eV.", "Up to 7 eV, the mean ε₂, smoothed by 0.1 eV, has a peak of 21 at 3.5 eV.", "Light of 589 nm lies above the direct gap, so the index there is the real part of a complex one, which we haven't tested and which can change fast with the wavelength. The mean index rises by 0.3017 from 656 to 486 nm, for an Abbe number of 9.8, which doesn't count, since the crystal absorbs at or near those wavelengths.", "Sunlight (AM1.5G) offers 67.3 mA/cm² above the band gap of 0.37 eV, of which a film 500 nm thick on a mirror, with no reflection at its front, absorbs 58.3 by direct transitions. With only the radiative loss of a perfect absorber with that gap, a film's efficiency would be 6.9%.", "Without the coupling, by the same functional and shift, absorption would reach 1 per μm at 1.21 eV, which is 0.40 eV above its band gap of 0.81 eV; the spread between polarisations would be 0.19 eV; at 589 nm the absorption would be 12 per μm and the index 4.31; a film's efficiency would be 20.3%."]}, "run_times": {"this_property": ["r²SCAN single point, 2 runs (8 atoms): 7 s (32 k-points) and 18 s (144 k-points) on 4 vCPUs (Intel Xeon).", "r²SCAN single point with band energies, 2 runs (8 atoms, 100 k-points): 11 s (bands at 20 k-points) and 21 s (bands at 69 k-points) on 4 vCPUs (Intel Xeon).", "HSE06 single point with band energies (8 atoms, 64 k-points, bands at 3 k-points): 21 s on 16 vCPUs (Intel Xeon).", "r²SCAN+SOC single point with band energies (8 atoms, 64 k-points, with a search for the band edges over many further k-points): 14 s on 16 vCPUs (Intel Xeon).", "r²SCAN+SOC ground state and band symmetries (8 atoms, 144 k-points): 44 s on 16 vCPUs (Intel Xeon).", "r²SCAN+SOC single point with independent-particle optics (8 atoms, 147 k-points, 9,408-point k-mesh for the optics, 184 bands): 15 min on 16 vCPUs (Intel Xeon).", "r²SCAN single point with independent-particle optics (8 atoms, 147 k-points, 9,408-point k-mesh for the optics, 92 bands): 1.7 min on 16 vCPUs (Intel Xeon).", "r²SCAN single point with independent-particle optics (8 atoms, 128 k-points, 92 bands, k·p interpolation between the k-points): 82 s on 4 vCPUs (Intel Xeon).", "Together these used 4.9 vCPU-hours."]}}